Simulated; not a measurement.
{"formula": "CoNi3Ga4", "space_group": "I4/mmm", "property": "plasma frequency and Fermi velocity", "method": {"name": "r²SCAN", "program": "The DFT code and BoltzTraP2 26.3.1", "known_error": "In our tests on 28 metals, its plasma frequencies missed the measured ones by 13% in the median and were mostly too high, most of all in the magnets Fe and FeSn, at 1.7 and 2.6 times the measured."}, "notes": ["BoltzTraP2 interpolated the bands from 693 irreducible k-points. The sums over the Fermi surface are at 300 K, without spin–orbit coupling. The plasma frequency is Drude's, unscreened. All electrons are taken to have one mean free path λ, which isn't calculated. Correlations that make electrons heavier are left out.", "These are the figures of the magnetic order that is given, and can change much with that order.", "The remaining notes are on the crystal's structure and ground state.", "r²SCAN puts the magnetic metals Cr, Fe and Co too low in energy beside many of their compounds, so one that has been made can seem unstable, most of all where that element is among its competing phases.", "r²SCAN can give a metal moments that are too large, or that the real one lacks, and can choose the wrong order."], "structure": {"cell": {"a": 4.062, "c": 11.583}, "sites": [["Co", "2a", 0, 0, 0], ["Ni", "2b", 0, 0, 0.5], ["Ni", "4e", 0, 0, 0.2475], ["Ga", "8g", 0, 0.5, 0.1251]], "relaxed_in": "r²SCAN", "starting_structure": "a calculated one from the Alexandria database"}, "values": {"plasma_frequency_eV": 5.35, "rms_fermi_velocity_1e5_m_per_s": 6.52, "resistivity_times_mean_free_path_1e-16_ohm_m2": 11.9, "lowest_plasma_frequency_eV": 3.81, "highest_plasma_frequency_eV": 5.97, "resistivity_times_mean_free_path_along_best_axis_1e-16_ohm_m2": 9.56, "resistivity_times_mean_free_path_along_worst_axis_1e-16_ohm_m2": 23.7}, "ground_state": {"method": "r²SCAN", "program": "dft", "energy_above_hull_meV_per_atom": 46, "magnetic_order": "antiferromagnetic"}, "notes_on_the_results": {"notes": ["The plasma frequency is 5.97 eV in the ab plane and 3.81 along c, with a root mean square of 5.35. On their own k-mesh, these sums have 0.31 states per eV and atom at the Fermi level.", "The resistivity times λ is 9.56 × 10⁻¹⁶ Ω m² in the ab plane and 23.7 along c, with a harmonic mean of 11.9."]}, "run_times": {"this_property": ["r²SCAN single point with band energies, 8 runs (16 atoms, 432 k-points, spin-polarised): from 18 s (bands at 50 k-points) to 3.0 min (bands at 320 k-points) on 16 vCPUs, summing to 8.7 min.", "BoltzTraP2, band interpolation and Boltzmann transport, 4 runs (16 atoms, 18 bands): from 7 s (50 irreducible k-points) to 14 s (693 irreducible k-points) on 4 vCPUs (AMD EPYC), summing to 40 s.", "Together these used 2.4 vCPU-hours."]}}